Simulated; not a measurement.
{"formula": "BiTiWO6", "space_group": "C2", "property": "orbital make-up of the electronic states", "method": {"name": "r²SCAN+U (U = 1.4 eV on Ti and 3 eV on W), with Löwdin's projections of the states", "program": "our DFT code", "known_error": "In our tests on eleven compounds of Cr to Ni, VASP's U, which acts on other orbitals than our DFT code's, gave the d states 1 to 9 points more of the valence edge, in one made the lowest empty state another band's, and moved the d states' centre up by up to 0.4 eV and the anion's p down by up to 0.6 in the five where those were compared, while another choice of orbitals often changes a share by 10 to 60% of itself."}, "notes": ["Our DFT code projects the states on free atoms' orbitals, made orthogonal by Löwdin's method, and our own script averages over energy, so counts and shares are approximate.", "A shell's centre is the mean energy of the middle 80% of its filled states, over all its element's atoms, and its marks are the means around their 10% and 90% points. Its count includes its share of the bonds, so a formally empty shell has one too.", "What a shell has below the lowest energy that is counted, as in the 2s bands of N, O and F, is left out, so its count can be short.", "Energies are from the valence-band top, and states are counted down to −12 eV, or −17 for Bi 6s. A shell may have gaps between its marks, so its centre is a mean and needn't be a level. Weight in a distant band can pull a mark far out, and the centre too.", "The U lowers the filled states of the shell that it acts on and raises the empty ones, so these figures depend on its size.", "The shares of the highest filled and the lowest empty state are means over any states that are degenerate with them. Those within 0.3 eV can differ, since a flatter band nearby can outweigh that state.", "The rest of the states lies in shells that aren't named, such as most elements' outer s, or in no orbital, as between the atoms. Most metals' empty p shells aren't projected on, so their neighbours' counts and shares take in part of that weight.", "These states are calculated without spin–orbit coupling, which would split Bi 6p and W 5d, and could mix or swap the make-up of the band edges.", "The remaining notes are on the crystal's structure and ground state.", "The ground state's two gaps alone don't show whether spin–orbit coupling has inverted the bands.", "The gap in r²SCAN+U may be too narrow, but a U on Mo or W can also open a gap in a crystal that is really a metal.", "The magnetic orders were compared without spin–orbit coupling, which is strong on W, and can change which is lowest.", "r²SCAN+U can choose the wrong magnetic order, or give one to a crystal that really has none.", "A U can give moments to a compound with one d electron that really has none, as it does the metal SrVO₃, and VO₂, whose ions really pair.", "With a U, an order of the d orbitals can distort a crystal far more than it really does."], "caution": "The crystal's structure or ground state is in some doubt; see the notes after the results.", "values": {"filled_shells": {"Bi 6s": {"electrons_per_atom": 1.8, "centre_eV": -9.79, "lower_mark_eV": -11.4, "upper_mark_eV": -2.4}, "Bi 6p": {"electrons_per_atom": 1.1, "centre_eV": -5.92, "lower_mark_eV": -7.3, "upper_mark_eV": -3.4}, "Ti 3d": {"electrons_per_atom": 1.9, "centre_eV": -5.34, "lower_mark_eV": -7.0, "upper_mark_eV": -3.0}, "W 5d": {"electrons_per_atom": 3.2, "centre_eV": -5.47, "lower_mark_eV": -7.2, "upper_mark_eV": -0.6}, "O 2p": {"electrons_per_atom": 4.9, "centre_eV": -4.67, "lower_mark_eV": -6.9, "upper_mark_eV": -2.8}}, "shares_within_0.3_eV_of_the_valence_band_top_percent": {"W 5d": 49, "O 2p": 39, "Ti 3d": 6, "Bi 6p": 3, "Bi 6s": 1, "the rest": 3}, "shares_within_0.3_eV_of_the_conduction_band_bottom_percent": {"W 5d": 36, "Ti 3d": 34, "Bi 6p": 14, "O 2p": 12, "the rest": 3}, "shares_of_the_highest_filled_state_percent": {"W 5d": 46, "O 2p": 43, "Ti 3d": 5, "Bi 6p": 2, "Bi 6s": 1, "the rest": 2}, "shares_of_the_lowest_empty_state_percent": {"W 5d": 46, "Ti 3d": 21, "Bi 6p": 18, "O 2p": 12, "the rest": 4}, "other_spins_edge_below_the_valence_band_top_eV": 1.16, "other_spins_edge_above_the_conduction_band_bottom_eV": 0.18, "top_and_bottom_have_opposite_spins": false}, "structure": {"cell": {"a": 5.19, "b": 9.082, "c": 9.907, "beta": 90.34}, "sites": [["Bi", "4c", 0.001, 0, 0.2503], ["Ti", "2a", 0, 0.6535, 0], ["Ti", "2b", 0, 0.325, 0.5], ["W", "2a", 0, 0.3281, 0], ["W", "2b", 0, 0.6582, 0.5], ["O", "4c", 0.1311, 0.4942, 0.8889], ["O", "4c", 0.1316, 0.491, 0.3949], ["O", "4c", 0.1753, 0.1755, 0.3895], ["O", "4c", 0.1811, 0.8061, 0.395], ["O", "4c", 0.1865, 0.171, 0.8909], ["O", "4c", 0.1928, 0.8066, 0.896]], "relaxed_in": "r²SCAN+U (U = 1.4 eV on Ti and 3 eV on W)", "starting_structure": "a calculated one from the Alexandria database"}, "ground_state": {"method": "r²SCAN+U", "program": "our DFT code", "energy_above_hull_meV_per_atom": 59, "magnetic_order": "ferromagnetic"}, "notes_on_the_results": {"notes": ["The remaining notes are on the crystal's structure and ground state.", "The crystal's relaxation began in space group P-31c with 18 atoms in the primitive cell, and didn't keep that symmetry.", "The electrons with a U may settle in several states, and this is the lowest that a search found in this cell."]}, "run_times": {"this_property": ["Our DFT code, r²SCAN+U single point with density of states (18 atoms, 108 k-points, 864-point k-mesh for the density of states, spin-polarised): 2.5 min on 16 vCPUs (AMD EPYC)."]}}